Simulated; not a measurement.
{"formula": "SrMg3Al", "space_group": "P2_1/m", "property": "electric field gradients and quadrupole couplings", "method": {"name": "r²SCAN", "program": "dft", "known_error": "In our tests on 74 crystals, 83 quadrupole couplings of various elements lay typically 10% from the measured ones, and within 25% four times in five, though small ones can be far off."}, "notes": ["The gradients are for atoms at rest. Vzz is the tensor's principal value of largest size. A coupling is the size of eQVzz/h, for the isotope's tabulated quadrupole moment Q (Stone, IAEA, INDC(NDS)-0833, 2021). A site's number counts its element's sites in the structure's order."], "caution": "Some of these results are doubtful; see the notes after them.", "values": {"sites": {"Sr": {"Vzz_1e21_V_per_m2": 3.23, "asymmetry": 0.04, "isotope": "87Sr", "quadrupole_coupling_size_MHz": 23.8, "highest_NQR_line_MHz": 3.97}, "Mg1": {"Vzz_1e21_V_per_m2": -1.35, "asymmetry": 0.02, "isotope": "25Mg", "quadrupole_coupling_size_MHz": 6.5, "highest_NQR_line_MHz": 1.95}, "Mg2": {"Vzz_1e21_V_per_m2": -0.56, "asymmetry": 0.73, "isotope": "25Mg", "quadrupole_coupling_size_MHz": 2.68, "highest_NQR_line_MHz": 0.739}, "Mg3": {"Vzz_1e21_V_per_m2": -0.76, "asymmetry": 0.88, "isotope": "25Mg", "quadrupole_coupling_size_MHz": 3.66, "highest_NQR_line_MHz": 0.986}, "Al": {"Vzz_1e21_V_per_m2": -0.85, "asymmetry": 0.88, "Vzz_axis": "along b", "isotope": "27Al", "quadrupole_coupling_size_MHz": 3.01, "highest_NQR_line_MHz": 0.812}}}, "structure": {"cell": {"a": 7.696, "b": 4.613, "c": 8.022, "beta": 106.47}, "sites": [["Sr", "2e", 0.1956, 0.25, 0.1772], ["Mg", "2e", 0.0888, 0.25, 0.6394], ["Mg", "2e", 0.6581, 0.25, 0.476], ["Mg", "2e", 0.6599, 0.25, 0.1067], ["Al", "2e", 0.4727, 0.25, 0.742]], "relaxed_in": "r²SCAN", "starting_structure": "a calculated one from the Alexandria database"}, "ground_state": {"method": "r²SCAN", "program": "dft", "energy_above_hull_meV_per_atom": 49, "magnetic_order": "none"}, "notes_on_the_results": {"notes": ["By Löwdin's projections, Al's p orbital along the axis of Vzz holds 1.21 electrons, and the two across it 1.17 each on average. These counts move charge from anions to cations, so they compare only between sites with like neighbours, and to about 0.03 electron. In our tests an imbalance of under 0.2 electron followed the gradient poorly.", "At Sr, Mg1, Mg2 and Mg3, a coarser mesh of k-points may change the gradient by up to a quarter, or by 0.04 × 10²¹ V/m² where it is small.", "Where the asymmetry is near 1, Vzz's sign and axis say little."]}, "run_times": {"this_property": ["r²SCAN single point with electric field gradients, 2 runs (10 atoms): 14 s (686 k-points) and 26 s (1,458 k-points) on 16 vCPUs (AMD EPYC).", "r²SCAN single point (10 atoms, 320 k-points): 11 s on 16 vCPUs (AMD EPYC).", "Together these used 14 vCPU-minutes."]}}